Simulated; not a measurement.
{"formula": "C28H16Cu2F8N2O10", "space_group": "P-1", "property": "band gap and magnetic moments under pressure", "method": {"name": "r²SCAN+rVV10, from cells of slightly less and more volume with the shape and atoms relaxed, at 0 K", "program": "dft", "known_error": "In our tests of r²SCAN on nine mostly stiff crystals without moments, the gap's dE/d ln V was on average 1.0 eV from the measured one and its dE/dP 7 meV per GPa, though a soft crystal's error per GPa can be many times that, and those tests say nothing of a magnet's slopes."}, "notes": ["Its molecules, chains or layers are only weakly bound to one another, so the modulus, and any slope per GPa, is rough.", "The remaining notes are on the crystal's structure and ground state.", "r²SCAN binds monovalent Cu in oxides too weakly against divalent Cu and the metal, by about 0.1 eV for each Cu atom in our test against measurement. So it makes Cu₂O unstable against CuO and Cu, though the real one is stable.", "Without a U, the gap in r²SCAN+rVV10 of a compound with moments on an open d shell can be several times too narrow.", "r²SCAN+rVV10 can choose the wrong magnetic order, or give one to a crystal that really has none."], "caution": "Some of these results are doubtful; see the notes after them.", "structure": {"cell": {"a": 7.213, "b": 8.361, "c": 11.758, "alpha": 100.68, "beta": 99.96, "gamma": 105.11}, "sites": [["N", "2i", 0.1335, 0.2524, 0.3117], ["H", "2i", 0.051, 0.9739, 0.8019], ["H", "2i", 0.0825, 0.8539, 0.9795], ["H", "2i", 0.047, 0.8376, 0.322], ["H", "2i", 0.0979, 0.3842, 0.9316], ["H", "2i", 0.2229, 0.5869, 0.0275], ["H", "2i", 0.2844, 0.903, 0.3575], ["H", "2i", 0.3036, 0.6261, 0.2428], ["H", "2i", 0.3179, 0.4879, 0.4109], ["Cu", "2i", 0.1612, 0.1419, 0.4468], ["C", "2i", 0.0068, 0.2268, 0.1056], ["C", "2i", 0.023, 0.159, 0.2041], ["C", "2i", 0.0955, 0.4742, 0.0113], ["C", "2i", 0.1085, 0.3974, 0.1162], ["C", "2i", 0.2195, 0.4157, 0.6591], ["C", "2i", 0.2199, 0.4932, 0.2284], ["C", "2i", 0.2301, 0.4172, 0.3232], ["C", "2i", 0.2949, 0.7261, 0.6467], ["C", "2i", 0.3156, 0.605, 0.7108], ["C", "2i", 0.3574, 0.0264, 0.6178], ["C", "2i", 0.3853, 0.9013, 0.6908], ["C", "2i", 0.4317, 0.6669, 0.8264], ["C", "2i", 0.4717, 0.1605, 0.1266], ["C", "2i", 0.4939, 0.0456, 0.195], ["O", "2i", 0.1348, 0.3316, 0.7218], ["O", "2i", 0.1652, 0.9383, 0.3327], ["O", "2i", 0.1791, 0.0113, 0.5695], ["O", "2i", 0.2387, 0.3643, 0.5546], ["O", "2i", 0.5033, 0.1342, 0.6061], ["F", "2i", 0.1806, 0.6725, 0.5365], ["F", "2i", 0.3573, 0.1056, 0.0162], ["F", "2i", 0.3998, 0.8804, 0.1467], ["F", "2i", 0.4597, 0.5612, 0.8947]], "relaxed_in": "r²SCAN+rVV10", "starting_structure": "a measured one from the Crystallography Open Database"}, "values": {"gap_slope_with_pressure_meV_per_GPa": 8.0, "gap_slope_with_log_volume_eV": -0.16, "least_direct_gap_slope_with_log_volume_eV": -0.47, "log_moment_slope_with_log_volume": null, "hydrostatic_bulk_modulus_GPa": 19.4}, "ground_state": {"method": "r²SCAN+rVV10", "program": "dft", "energy_above_hull_meV_per_atom": 275, "band_gap_eV": 1.8, "magnetic_order": "ferromagnetic", "kind_of_order_is_decided_in_this_method": false}, "notes_on_the_results": {"notes": ["With 2% less and more volume (steps of 0.02 in ln V), and the shape and atoms relaxed, in the same magnetic order, the pressure changes by +0.42 and −0.36 GPa, which is a bulk modulus of 19.4 GPa. Each 1% of volume changes a by 0.64%, b by 0.26% and c by 0.22%, and the angles too.", "The r²SCAN+rVV10 gap changes by +3 meV when squeezed and by −3 meV when stretched, so dE/d ln V is −0.16 eV and dE/dP is 8.0 meV per GPa.", "The least direct gap changes by +10 meV when squeezed and by −9 meV when stretched, so its dE/d ln V is −0.47 eV and its dE/dP is 24.0 meV per GPa.", "The moments are too weak for a slope, at 0.035 μB per atom. From the squeezed cell to the stretched one, the integral of the spin density's size is 0.035, 0.035 and 0.035 μB per atom.", "A slope of under 1 eV in the volume is within the method's error, so even its sign is unsure.", "The remaining notes are on the crystal's structure and ground state.", "Its volume ends 5% smaller than in the measured structure from which it began. The calculation leaves out thermal and zero-point expansion.", "The magnetic order is undecided, since the lowest states are too close to rank with confidence.", "The gap depends on the order: in r²SCAN+rVV10 and on the same k-points, another state, with opposed spins and no net moment, has a gap that is 0.05 eV wider."]}, "run_times": {"this_property": ["r²SCAN+rVV10 relaxation in a fixed cell, 9 runs (66 atoms, 60 k-points, spin-polarised): from 2.3 min (1 step) to 9.3 min (9 steps) on 16 vCPUs (Intel Xeon), summing to 56 min.", "r²SCAN+rVV10 single point with band energies, 3 runs (66 atoms, 60 k-points, bands at 48 k-points, spin-polarised): 49 s to 2.6 min each on 16 vCPUs, summing to 5.6 min.", "Together these used 16 vCPU-hours."]}}